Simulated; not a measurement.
{"material": "amorphous Si₈₉Zr₁₁ oxide", "nominal_atomic_percent": {"O": 66.67, "Si": 29.67, "Zr": 3.67}, "how_its_cells_were_made": "The learned potential PET-MAD-S 1.6 cooled 6 melts of about 100 atoms (starting temperature 4200 to 4500 K) at 92 to 99 K/ps, with its pressure corrected to DFT's, to 45% of their starting temperature, and then to 300 K in a few ps. VASP, in r²SCAN+rVV10 without spin, then relaxed each glass's atoms and volume at 0 K. Springs kept the hot anions from pairing. So fast a quench leaves more disorder than a real glass has, and the composition may really crystallise or unmix.", "cells": 6, "density": {"method": "The volume that VASP's r²SCAN+rVV10 gave after the learned potential's quench.", "known_error": "It was 4% from the measured density (root mean square) in 45 oxide glasses and dense films.", "caution": "Some of these results are doubtful; see the notes after them.", "g_per_cm3": 2.48, "notes_on_the_results": {"caution": ["In cell 3, 9.8% of the volume lies over 2.2 Å from any atom, where another cell of this glass has 3%. Such holes can put the density, the conductivity and the dielectric constants far under a dense film's."]}}, "thermal_conductivity": {"method": "Calculated by the harmonic theory of Allen and Feldman, in r²SCAN+rVV10 without spin, by our plane-wave PAW DFT code. That relaxed each cell's atoms again at its volume, to 0.003 eV/Å, and found its force constants by perturbation theory, at 500 eV and Γ. They were interpolated to 4×4×4 wavevectors, with the long-ranged forces of the Born charges. A mode's diffusivity sums its couplings to the others by the heat flux, and we gave that sum's delta function a Gaussian's standard deviation of 1.4 to 1.5 meV, which is four spacings of the lower half of the modes. The modes have Bose–Einstein statistics, and the structure is frozen at every temperature. Anharmonicity, the long free paths of sound waves, any electrons' heat and a film's interfaces are left out.", "known_error": "It usually reads low, and it failed its check on films. For about 55 bulk oxide glasses at room temperature, it gave a median 0.8 of the measured value, and 0.65 to 1.1 for eight in ten. About a quarter of those were measured as diffusivities, which we multiplied by our own heat capacities. For 19 oxide and nitride films the median was 0.8 too, but that range was 0.5 to 1.6, and it predicted the changes between one laboratory's films no better than assuming none. In–Zn and In–Ga–Zn oxides read 0.45 to 0.75, and no oxide of Hf or Zr could be checked. Other temperatures are nearly unchecked, and the cold values can be much lower still, as Si₃N₄'s was at 100 K.", "numerical_tests": "In tests on three to fourteen oxide cells each, other k-points, a higher cutoff or HSE06 moved the value at 300 K by under 2%. Twice the atoms moved Al₂O₃'s by 2%, and SiO₂'s by −1 ± 8%. VASP's force constants, with our own sum, agreed within 3% in two cells.", "cautions": ["Some of these results are doubtful; see the notes after them."], "at_300_k_w_per_m_k": 0.815, "its_standard_error_over_the_cells": 0.03, "by_cell_at_300_k_w_per_m_k": {"1": 0.83, "2": 0.849, "3": 0.782, "4": 0.878, "5": 0.682, "6": 0.87}, "thermal_diffusivity_at_300_k_mm2_per_s": 0.485, "by_temperature_w_per_m_k": {"100 K": 0.42, "150 K": 0.574, "200 K": 0.68, "250 K": 0.757, "300 K": 0.815, "400 K": 0.897, "500 K": 0.949, "600 K": 0.983}, "notes_on_the_results": {"cautions": ["In cells 3 and 6, some interpolated modes away from Γ are imaginary, and are left out.", "In cell 3, halving or doubling the Gaussian changes the value at 100 K by 10%."]}}, "minimum_thermal_conductivity": {"method": "Cahill and Pohl's formula, for comparison, with the speeds of sound from Voigt's averages of VASP's r²SCAN+rVV10 elastic constants. For those a learned potential proposed how the ions follow a strain.", "known_error": "For about 75 oxides and nitrides, the value at 300 K was a median 1.0 times the measured one, and 0.7 to 1.6 for eight in ten. Such cells' Young's moduli average about a fifth under the measured ones, so the speeds are probably a tenth low.", "longitudinal_and_transverse_speeds_km_per_s": [5.45, 3.29], "at_300_k_w_per_m_k": 0.97, "at_high_temperature_w_per_m_k": 1.1}, "thermodynamics": {"method": "Our harmonic sums over the same r²SCAN+rVV10 modes of our DFT code, at constant volume.", "known_error": "They weren't checked against measurements. They leave out anharmonicity, expansion, the glass transition and the configurational entropy.", "heat_capacity_j_per_g_k": {"100 K": 0.248, "150 K": 0.386, "200 K": 0.5, "250 K": 0.597, "300 K": 0.677, "400 K": 0.8, "500 K": 0.883, "600 K": 0.94}, "vibrational_entropy_at_300_k_j_per_k_and_mole_of_atoms": 14.8, "zero_point_energy_mev_per_atom": 101.0}, "vibrations": {"method": "Our sums over the same harmonic r²SCAN+rVV10 modes and Allen–Feldman diffusivities of our DFT code, with the cells pooled. A participation ratio is 1 where all atoms share a mode's energy equally.", "known_error": "They weren't checked against measurements. In four cells of various glasses, VASP's wavenumbers agreed within about 5 cm⁻¹ (root mean square). So small a cell describes the lowest band poorly, and overstates a localised mode's participation ratio.", "columns": ["per cent of the modes", "their mean diffusivity in mm²/s", "per cent of the conductivity at 300 K", "their mean participation ratio at Γ", "per cent of the infrared intensity at Γ, by the Born charges of every cell"], "by_wavenumber_per_cm": {"0 to 100": [6.7, 0.883, 20.0, 0.43, 0.1], "100 to 200": [11.9, 0.721, 27.9, 0.47, 0.5], "200 to 300": [12.3, 0.54, 20.0, 0.46, 1.4], "300 to 400": [13.1, 0.391, 13.9, 0.46, 4.5], "400 to 500": [11.5, 0.3, 8.1, 0.44, 10.5], "500 to 600": [6.0, 0.236, 2.8, 0.34, 3.5], "600 to 700": [5.3, 0.26, 2.2, 0.3, 3.6], "700 to 800": [5.8, 0.283, 2.1, 0.28, 3.1], "800 to 900": [6.0, 0.137, 0.9, 0.2, 6.8], "900 to 1000": [5.1, 0.111, 0.4, 0.13, 22.5], "1000 to 1100": [7.6, 0.2, 0.8, 0.22, 29.7], "1100 to 1200": [6.6, 0.263, 0.7, 0.19, 11.6], "1200 to 1300": [2.2, 0.191, 0.1, 0.1, 2.1]}}, "dielectric_response": {"method": "Perturbation theory in r²SCAN+rVV10 by our DFT code, on a shifted 2×2×2 mesh, with the ions' part from the harmonic modes at Γ. One soft mode can dominate that part in a cell, so these are medians over every cell.", "known_error": "These weren't themselves checked against measurements. In 356 oxide cells both constants were a median 2% above those of a method in VASP, whose static constant erred by about 25% against measured oxides. That one was 1.6 to 1.8 times too high for five of nine films with much La or Zr, and only 0.4 to 0.6 of the four highest measured constants, those of Nb₂O₅, SrTa₂O₆, LaLuO₃ and a bismuth borate.", "electronic_dielectric_constant": 2.3, "static_dielectric_constant": 4.58, "mean_born_charges_e": {"O": -1.7, "Si": 3.3, "Zr": 4.13}}, "run_times": ["r²SCAN+rVV10 relaxation, perturbation theory with a field and Allen–Feldman sums in our DFT code, 6 runs (99 to 102 atoms): 419 to 717 s each on 16 vCPUs (AMD EPYC)."]}